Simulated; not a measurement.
{"film": "amorphous In₂O₃", "defect": "two H in an oxygen vacancy", "method": "Plane-wave PAW DFT in VASP 6.6.1, with the potentials In_d, Ga_d_GW, Zn, O and H, at 450 eV, in a periodic amorphous cell of about 72 metal atoms, made self-consistent at the one k-point (¼, ¼, ¼). Each run begins with a rough one in PBEsol, which in a charged cell gives a BRMIX warning, as it starts from neutral atoms. Every run is a single point at a structure that r²SCAN relaxed in our DFT code, in a cell that a learned potential had quenched. A defect's structure is a minimum from a search about one site. It needn't be the lowest there, nor its charge the stable one. The cell has one defect for about 100 O, and a uniform background cancels any charge. Its O are matched to the perfect film's by the least movement, which also names any vacant site, and a distance from the defect is from the nearest of that site and its H. r²SCAN and LAK are meta-GGAs, and HSE06 is a screened hybrid. A shift is a core electron's binding energy, as XPS sees it, less its element's mean in the perfect cell. An initial-state shift has no hole, and is that of the depth of r²SCAN's 1s level, for the metals too. A shift with the hole comes from the cost in total energy of taking an electron from one atom's O 1s, In 3d, Ga 2p or Zn 2p shell and out of the cell, while the valence electrons relax, without spin, and the atoms and the other core electrons are held. That cost less the 1s level's depth is set against its mean over eight O, or two atoms of that metal, drawn at random from the perfect cell, and the difference is added to the initial-state shift. A defect's cell is aligned with the perfect one on the levels of the half of the atoms that lie furthest from the defect. The atoms described are any hydroxyl's O, the nearest metal to any H on metal and, where electrons are trapped, the nearby metal or pair of metals whose spheres gain most s electrons in r²SCAN. Beside an H, those must also match the metals that hold the electrons in our DFT code. If that leaves no O or no metal, the most changed one is added, which is that within 4 Å whose 1s level the defect moves most, up or down. In, Ga and Zn count as bonded to O within 2.65, 2.35 and 2.5 Å, and to H within 2.45, 2.2 and 2.25, and H to O within 1.3.", "film's_making": "The film is modelled by 7 cubic, periodic and stoichiometric cells of 180 atoms, with no surface and no hydrogen of their own. A learned potential cooled each from a melt, at 30 K/ps from 1,900 to 700 K, at no pressure. Most compositions were cooled more slowly, but those like this one then tend to crystallise. 5 more of this film's cells were dropped for beginning to crystallise. r²SCAN relaxed the cells to zero pressure, though a cube keeps a shear stress of about 1 GPa, and aged them: it put a vacancy (neutral, and +2) or a proton at each O, or a hydride beside each metal atom, relaxed, undid that and relaxed again, and kept any form that was over 0.04 eV lower with no O–O or metal–metal bond. A wider search can still find lower ones. A sputtered or ALD film isn't made so, and its structure may differ.", "known_errors": "An initial-state shift can have the wrong sign beside a defect: in our first 450 or so defects, r²SCAN's hole added 0.4 to 1.0 eV at a hydroxyl, and took 0.3 to 1.0 eV from a metal with trapped electrons, 0.2 ± 0.1 from a hydride's metal and 0.1 ± 0.2 from an O beside a vacancy. Beside a charged defect that was alone, with no free carriers, the shifts would be roughly 0.2 eV higher for each positive charge and lower for each negative one, which can be 100% of them, and that isn't added. The few drawn atoms leave the zero of the shifts with a hole unsure by about 0.04 eV, or 8% of a shift of 0.5 eV. In five defects' cells, a cutoff of 600 eV or four k-points moved r²SCAN's shifts by at most 0.01 eV, or 2% of their mean size. Between gases, such shifts were within about 5% of those of PySCF with all electrons, though each metal had only two or three gases. No larger cell was tried, and no second code has repeated a film.", "lab_check": "Against hydroxyls' measured O 1s shifts in eight crystalline hydroxides and oxyhydroxides, r²SCAN's were 14% (0.16 eV) off on average, mostly too small, which passes our bar of 25%. LAK's and HSE06's were 12% off. In amorphous InGaZnO₄, ZnGa₂O₄ and ZnAl₂O₄, seven separations of O 1s from a metal's line, less the same in that metal's own oxide, were 92% (0.23 eV) off in r²SCAN, which misses that bar, though the sources themselves scatter by 0.1 to 0.3 eV. The shifts of metal–metal bonds in GaSe and InSe had the right sign and were 33% too small, but are too few for a test. No shift at a vacancy or a hydride was checked.", "series": "XPS shifts: pairs of H in oxygen vacancies in amorphous In₂O₃", "cell": {"name": "cell 2, site 152", "atoms_with_no_defect": "In72 O108", "side_Å": 13.55, "film's_density_g/cm³": 6.77}, "charge": "0", "hydrogen_is": "two H on metals", "metals_about_the_vacant_site_in_the_perfect_film": "In4", "atoms_within_4_Å_of_the_defect_or_described_below,_by_their_numbers_in_this_cell,_xyz_in_Å": "the vacant site: -0.31 0.03 -0.19; H 179: 0.00 0.00 0.00; H 180: -0.37 0.51 2.66; In 18: -1.31 1.20 1.31; In 3: 0.25 -1.82 0.16; In 43: -1.11 -0.06 4.54; O 112: -2.57 -0.20 0.47; O 82: 1.45 2.26 2.02; O 138: -0.76 2.05 4.83; O 113: 1.83 -1.53 -1.33; O 124: -2.87 -0.26 3.48; O 83: 0.24 -1.66 4.37; O 109: -0.72 2.86 0.04; In 55: -1.78 -0.70 -2.57; In 42: 1.66 2.53 -0.04; In 56: 0.70 3.23 3.63; O 151: -1.13 -2.41 1.58; O 120: -2.60 2.67 2.19; O 125: 2.10 -1.84 1.45; O 111: -1.18 -2.58 -1.88; O 169: 0.10 -0.20 -3.40; O 91: -2.53 1.18 -2.32; In 11: 2.21 -1.41 3.59; O 142: 1.70 2.07 -2.03; O 115: 3.23 1.18 0.39; In 61: 3.37 -0.84 0.00; In 4: 2.10 0.06 -2.82; In 35: -3.11 -1.68 1.90; O 157: 3.02 0.50 3.95; In 27: -2.45 3.23 4.23; In 33: -4.09 0.35 -0.79; In 0: -2.25 3.15 -1.60", "about_this_form": ["This form is a minimum in r²SCAN, but not in HSE06. Relaxing it in HSE06 in our DFT code led to another structure, with a move of 1.1 Å and a formation energy about 0.4 eV lower. All values here, HSE06's included, are at r²SCAN's structure."], "atoms": [{"line": "O 1s of atom 124", "is": "the most changed O within 4 Å", "neighbours_(and_how_many_O_each_metal_has)": "In at 2.07 Å (4 O), In at 2.13 Å (5 O), In at 2.16 Å (5 O)", "from_the_defect_Å": 2.73, "in_the_perfect_film": "In at 2.15 Å (4 O), In at 2.22 Å (5 O), In at 2.28 Å (5 O), In at 2.34 Å (5 O)", "moved_from_there_Å": 0.41, "initial-state_shift_in_r²SCAN_eV": -0.32, "of_which_the_change_from_the_perfect_film_eV": -0.77, "shift_with_the_hole_eV": {"r²SCAN": -0.33, "LAK": -0.34, "HSE06": -0.35}}, {"line": "In 3d of atom 3", "is": "the nearest metal to an H on metal", "neighbours": "O at 2.07, 2.19, 2.25, 2.26 and 2.59 Å; H at 1.84 Å; nearest metal In at 3.23 Å", "from_the_defect_Å": 1.84, "in_the_perfect_film": "O at 2.08, 2.12, 2.17, 2.21, 2.22 and 2.51 Å; nearest metal In at 3.18 Å", "moved_from_there_Å": 0.14, "initial-state_shift_in_r²SCAN_eV": 0.54, "of_which_the_change_from_the_perfect_film_eV": 0.27, "shift_with_the_hole_eV": {"r²SCAN": 0.34, "LAK": 0.37, "HSE06": 0.35}}, {"line": "In 3d of atom 18", "is": "the nearest metal to an H on metal", "neighbours": "O at 2.06, 2.14 and 2.17 Å; H at 1.78 and 2.20 Å; nearest metal In at 3.35 Å", "from_the_defect_Å": 1.78, "in_the_perfect_film": "O at 2.02, 2.03, 2.11, 2.22 and 2.47 Å; nearest metal In at 3.17 Å", "moved_from_there_Å": 0.55, "initial-state_shift_in_r²SCAN_eV": 0.62, "of_which_the_change_from_the_perfect_film_eV": 0.23, "shift_with_the_hole_eV": {"r²SCAN": 0.31, "LAK": 0.33, "HSE06": 0.33}}], "other_atoms_within_4_Å": {"columns": "the atom (and its neighbours), its distance from the defect in Å, its initial-state shift in r²SCAN, and the change in that from the perfect film, in eV", "rows": ["In 43 (4 O and 1 H, was 4 O) 2.10 0.35 0.00", "O 112 (In3) 2.37 -0.04 0.06", "O 82 (In3) 2.60 -0.06 -0.01", "O 138 (In4) 2.68 0.80 0.00", "O 113 (In4) 2.73 0.49 -0.02", "O 83 (In4, was In3) 2.83 0.22 0.28", "O 109 (In4) 2.87 0.56 0.31", "In 55 (5 O) 2.89 0.09 -0.06", "In 42 (5 O) 3.02 0.22 0.32", "In 56 (5 O, was 6 O) 3.08 -0.08 -0.02", "O 151 (In3) 3.09 0.01 -0.12", "O 120 (In4) 3.13 0.28 -0.07", "O 125 (In4) 3.15 0.29 0.16", "O 111 (In4) 3.23 0.71 0.18", "O 169 (In3) 3.24 -0.54 -0.26", "O 91 (In4) 3.29 0.20 0.01", "In 11 (5 O) 3.35 0.30 -0.11", "O 142 (In3) 3.37 -0.25 0.24", "O 115 (In3) 3.46 -0.40 -0.47", "In 61 (5 O) 3.48 0.04 -0.09", "In 4 (6 O) 3.51 0.07 0.07", "In 35 (5 O) 3.59 -0.26 -0.26", "O 157 (In3) 3.64 -0.36 -0.32", "In 27 (5 O) 3.76 0.18 0.12", "In 33 (6 O) 3.85 -0.38 -0.04", "In 0 (6 O) 3.93 -0.01 -0.04"]}, "initial-state_shifts_in_r²SCAN_of_the_cell's_107_O": {"mean_change_from_the_perfect_film_of_the_16_within_4_Å_eV": -0.05, "greatest_eV": {"here": 0.88, "at_the_same_sites_in_the_perfect_film": 0.89}, "number_over_+0.8_eV": {"here": 2, "at_the_same_sites_in_the_perfect_film": 2}}, "mean_seconds_for_one_hole_on_16_vCPUs,_with_the_last_two_starting_from_r²SCAN's_orbitals": {"the start in PBEsol": 351, "r²SCAN": 485, "LAK": 692, "HSE06": 2619}, "run_times": ["r²SCAN ground state, with core levels and field gradients, in VASP, 2 runs (180 to 181 atoms): 497 to 587 s each on 16 vCPUs (AMD EPYC, Intel Xeon).", "single points with a core hole in r²SCAN, then LAK, then HSE06, in VASP, 3 runs (181 atoms): 3,865 to 4,361 s each on 16 vCPUs (AMD EPYC).", "LAK ground state, with core levels and field gradients, in VASP (181 atoms): 1,089 s on 16 vCPUs (AMD EPYC).", "HSE06 ground state, with core levels and field gradients, in VASP (181 atoms): 3,832 s on 16 vCPUs (AMD EPYC)."]}